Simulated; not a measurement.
{"property": "XPS core-level shifts at a defect", "host": "Hf₀.₅Zr₀.₅O₂ in hafnia's polar orthorhombic form, with Hf and Zr in alternate (001) planes", "formula": "HfZrO4", "space_group": "Pc", "defect": "W on a site of Hf next to a vacancy of O", "symbol": "W_Hf–v_O(-2)", "charge": -2, "series": ["Core-level shifts of W in Hf₀.₅Zr₀.₅O₂ in hafnia's polar orthorhombic form, with Hf and Zr in alternate (001) planes", "Core-level shifts of the host's atoms around a guest on a site of Hf next to a vacancy of O in Hf₀.₅Zr₀.₅O₂ in hafnia's polar orthorhombic form, with Hf and Zr in alternate (001) planes"], "method": "Every value is calculated by DFT, and not measured, in the plane-wave PAW program VASP 6.6.1. The cell has 144 sites, on a lattice from r²SCAN in our DFT code, with one mean-value k-point, a cutoff of 410 eV and the PAW files Hf_sv_GW, O, W_sv and Zr_sv. The start is the lowest state of this charge in an earlier search of many sites, shapes and spins, in r²SCAN and HSE06. Its relaxation is in the meta-GGA r²SCAN, as a closed shell. That state's bonds, charges and core levels are used to choose at most three atoms, within 5.5 Å of the defect. On that structure, r²SCAN, the screened hybrid HSE06 and the GGA PBEsol give each one's binding energy as the difference of two total energies (ΔSCF), without and with a whole core hole. Its electron leaves the cell, the valence electrons relax, and the atoms and the other core electrons are held. The hole has no spin, and there is no spin–orbit coupling. Such an energy holds a constant of the PAW file, so only its shift is given, from a reference in the same supercell. Our own code aligns each cell with the perfect one by its far atoms' core levels, and takes out the potential of a charged defect's images, as Kumagai and Oba's point charges (Phys. Rev. B 89, 195205) in the crystal's calculated static permittivity. Bader charges are from critic2, with the smooth valence density summed in the whole density's basins, so they can differ from all-electron ones. The warm-ups start from neutral atoms' density, which in a charged cell draws a harmless warning from VASP's mixer (BRMIX).", "definitions": "A positive shift is to a higher binding energy. It's that between two peaks of one sample, with one Fermi level, in the limit of few defects. A defect that moves the Fermi level also moves all the peaks together, which isn't counted. A charged defect's own potential is counted, with no screening by free carriers or by a nearby defect of the other sign. The initial-state part is from the Kohn–Sham core level in the ground state, and the screening part is the rest, which is negative where the electrons screen the hole better than at the reference. The final state is the one that an SCF with a closed shell reached, and there are no satellites, widths or intensities. Few atoms lie beside a dilute defect, so a shift doesn't show that its peak could be seen. A small v is a vacancy.", "lab_check": "This method missed its lab check, whose mark was a mean miss of 25%. On 36 shifts of a host's atom with one or two known bonds changed, r²SCAN's mean miss was 0.63 eV, or 56% of the measured shifts' mean size (59% in HSE06 and 52% in PBEsol). Of the 34 that were measured at 0.3 eV or more, it gave 33 the right sign and 1 almost no shift, but it gave the smaller shift of Si–H in silicon the wrong sign. All are lines of O, C, Si, Ge or As, so no metal's line was checked, and none was measured at a lone defect in a bulk crystal. They are of the same bond at a surface, at an interface or in a film, where its strain, screening and charge differ. Our shift was too large in 13 of the 14 where our defect was charged (mostly O–H), and too small in 15 of the 22 where it was neutral. On 6 shifts between two forms of a guest, mostly in heavily doped or implanted samples, r²SCAN's mean miss was 2.55 eV (89%), with every sign right. Most of that miss is from two shifts in SiO₂ between forms of opposite charge, which it made about 2.5 times too large.", "known_error": "In our tests in r²SCAN, a cell about twice as large moved 35 shifts at 16 charged defects by a mean 0.02 eV (1.5% of their mean size) and at most 0.08, and 12 shifts at 6 neutral ones by a mean 0.04 eV (6%) and at most 0.15, at a deep defect in silicon. A cutoff of 600 eV with harder PAW files for the light elements moved 20 shifts by a mean 0.01 eV (0.7%). Like atoms' core levels in the perfect cells differ by up to 0.04 eV, and mostly by under 0.01, so a shift of under 0.1 eV means little. Searching 61 defects again, with three times the random moves, found a lower state at 7 of their 183 stable charges (4%).", "lines": [{"line": "W 4f", "atom": "W1", "which": "the defect's own W", "neighbours_in_r²SCAN": "5 O at 2.04 to 2.36 Å and 1 Zr at 2.70 Å", "Bader_charge_in_r²SCAN_e": 0.98, "against": "the line of W_Hf(+2) in the same crystal", "shift_eV": {"r²SCAN": -5.38, "HSE06": -6.01, "PBEsol": -4.78}, "agreement_between_methods": "The three methods agree on the sign. They span 1.23 eV, or 23% of their mean size.", "parts_in_r²SCAN_eV": {"initial_state": -4.88, "screening": -0.5}, "alignment_and_images_included_in_r²SCAN_eV": -0.59, "reference_sites_in_r²SCAN": [{"neighbours": "7 O at 1.84 to 2.19 Å", "Bader_charge_e": 3.06}]}, {"line": "O 1s", "atom": "O3", "which": "the O whose bonds the defect changes most, or one of several such, which is on or near a site of its own, 2.0 Å from the nearest part of the defect", "neighbours_in_r²SCAN": "1 W at 2.04 Å, 1 Zr at 2.10 Å and 1 Hf at 2.13 Å", "Bader_charge_in_r²SCAN_e": -1.28, "against": "the line of O on the same kind of site in the perfect crystal", "shift_eV": {"r²SCAN": -0.41, "HSE06": -0.47, "PBEsol": -0.3}, "shift_from_the_mean_line_of_all_its_sites_eV": {"r²SCAN": -0.63, "HSE06": -0.71, "PBEsol": -0.53}, "agreement_between_methods": "The three methods agree on the sign. They span 0.17 eV, or 43% of their mean size.", "parts_in_r²SCAN_eV": {"initial_state": -0.18, "screening": -0.23}, "alignment_and_images_included_in_r²SCAN_eV": -0.31, "reference_sites_in_r²SCAN": [{"share": 0.25, "neighbours": "2 Hf at 2.12 to 2.24 Å and 2 Zr at 2.15 to 2.26 Å", "Bader_charge_e": -1.34, "shift_from_the_mean_eV": 0.21}, {"share": 0.25, "neighbours": "2 Hf at 2.13 to 2.25 Å and 2 Zr at 2.13 to 2.26 Å", "Bader_charge_e": -1.34, "shift_from_the_mean_eV": 0.23}, {"is_this_atom's": true, "share": 0.25, "neighbours": "2 Hf at 2.04 to 2.13 Å and 1 Zr at 2.17 Å", "Bader_charge_e": -1.32, "shift_from_the_mean_eV": -0.22}, {"share": 0.25, "neighbours": "2 Zr at 2.04 to 2.16 Å and 1 Hf at 2.13 Å", "Bader_charge_e": -1.32, "shift_from_the_mean_eV": -0.22}]}, {"line": "Zr 3d", "atom": "Zr2", "which": "the Zr whose bonds the defect changes most, or one of several such, which is on or near a site of its own, 1.8 Å from the nearest part of the defect", "neighbours_in_r²SCAN": "6 O at 2.19 to 2.50 Å and 1 W at 2.70 Å", "Bader_charge_in_r²SCAN_e": 2.17, "against": "the line of Zr in the perfect crystal", "note": "With the hole the far atoms feel only part of the charge that they do of a hole in the perfect crystal (58% in r²SCAN, 57% in HSE06 and 62% in PBEsol). So some charge may have fallen towards that hole, or another final state may lie close by, and this shift is less sure.", "shift_eV": {"r²SCAN": -2.22, "HSE06": -2.29, "PBEsol": -2.04}, "agreement_between_methods": "The three methods agree on the sign. They span 0.25 eV, or 11% of their mean size.", "parts_in_r²SCAN_eV": {"initial_state": -1.27, "screening": -0.95}, "alignment_and_images_included_in_r²SCAN_eV": -0.32, "reference_sites_in_r²SCAN": [{"neighbours": "7 O at 2.04 to 2.26 Å", "Bader_charge_e": 2.67}]}], "structure_in_r²SCAN": {"shape": "One W lies 0.85 Å from a 7-fold site of Hf, with 5 O at 2.04 to 2.36 Å and 1 Zr at 2.70 Å. A 3-fold site of O is empty, 1.35 Å from the W. The empty site of O is of kind 4 of 4, which has 2 Zr at 2.04 to 2.16 Å and 1 Hf at 2.13 Å in the perfect crystal.", "largest_force_eV_per_Å": 0.03, "triplet_above_the_closed_shell_at_this_structure_and_k_point_eV": 0.83, "nearest_and_most_shifted_atoms": {"columns": "atom, x, y and z (Å from the defect's middle), Bader charge (e), and initial-state shift (eV; Hf 4f, O 1s, W 4f and Zr 3d) from its own site in the perfect crystal, or for one of the defect's own atoms from its reference", "rows": ["W1 -0.262 -0.230 -0.580 +0.98 -4.88", "Zr2 -0.431 1.754 1.250 +2.17 -1.27", "O3 -1.124 0.944 -2.001 -1.28 -0.18", "Zr4 2.013 -0.724 1.278 +2.40 -0.85", "O5 -1.628 -1.741 0.026 -1.31 -0.08", "O6 1.352 0.202 -1.910 -1.30 +0.03", "O7 0.925 -1.965 -0.025 -1.32 +0.04", "O8 -2.181 0.763 0.371 -1.32 +0.29", "O9 2.902 0.986 0.632 -1.34 -0.18", "O10 1.444 0.301 3.064 -1.35 -0.04", "O11 1.054 3.024 0.051 -1.34 -0.30", "O12 -1.175 0.905 3.124 -1.34 -0.27", "O13 -1.953 -1.898 -2.598 -1.29 -0.69", "Hf14 2.293 1.863 -1.168 +2.59 -0.33", "O15 0.834 -2.174 2.591 -1.36 -0.24", "O16 0.973 -2.347 -2.622 -1.30 -0.87", "O17 0.844 2.933 2.597 -1.35 -0.43", "O18 -1.610 3.245 0.026 -1.35 -0.41", "O19 -1.839 3.315 2.600 -1.33 -0.39", "Zr20 -0.575 -3.077 -3.731 +2.67 -0.42"]}, "references": {"W_Hf(+2)": "One W lies on a 7-fold site of Hf, with 7 O at 1.84 to 2.19 Å."}, "primitive_cell_Å": ["0.0000 5.0511 0.0000", "-0.0077 0.0000 5.0781", "5.2654 0.0000 -0.0080"], "supercell_matrix": [[-2, 1, -1], [1, -2, -1], [-1, -2, 1]], "nearest_image_Å": 12.5}, "run_times": ["r²SCAN relaxation in VASP, with core levels and a triplet's single point, 2 runs (143 to 144 atoms): 1,136 to 1,324 s each on 16 vCPUs (AMD EPYC, Intel Xeon).", "r²SCAN relaxation of the perfect cell in VASP, with core levels (144 atoms): 748 s on 16 vCPUs (AMD EPYC).", "r²SCAN single point in VASP, and its Bader charges in critic2, 3 runs (143 to 144 atoms): 243 to 316 s each on 16 vCPUs (AMD EPYC, Intel Xeon).", "r²SCAN single points without a core hole and with each, in VASP, from a semilocal warm-up, 4 runs (143 to 144 atoms): 470 to 1,537 s each on 16 vCPUs (AMD EPYC, Intel Xeon).", "HSE06 single point without a core hole, in VASP, from a semilocal warm-up, 3 runs (143 to 144 atoms): 1,276 to 1,973 s each on 16 vCPUs (AMD EPYC, Intel Xeon).", "HSE06 single point with a core hole, in VASP, from a semilocal warm-up, 9 runs (143 to 144 atoms): 935 to 1,484 s each on 16 vCPUs (AMD EPYC, Intel Xeon).", "PBEsol single points without a core hole and with each, in VASP, from a semilocal warm-up, 4 runs (143 to 144 atoms): 350 to 697 s each on 16 vCPUs (AMD EPYC, Intel Xeon).", "PBEsol single point without a core hole, in VASP, from a semilocal warm-up (144 atoms): 122 s on 16 vCPUs (AMD EPYC)."]}